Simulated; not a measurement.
{"formula": "Sr2Si2Se5", "space_group": "P2_1/c", "property": "point defect", "of": {"defect": "P on Se's site", "site": ["Se", "4e", 0.0937, 0.0845, 0.9386]}, "method": {"name": "r²SCAN+rVV10 supercell at one k-point, searched from several starting structures in PBEsol, corrected for its size, and set against HSE06's band edges", "program": "VASP 6.6.1, with our DFT code for the band edges and the permittivity, and pydefect 0.10.1 for the correction", "known_error": "Twenty-four acceptors' levels were 0.26 eV from measured ones on average, and mostly too deep, and localised holes were up to 0.8 eV too deep; formation energies were 0.5 eV off for Schottky and Frenkel pairs, nearly all in halides, and a like calculation of neutral oxygen vacancies was 0.8 eV off."}, "notes": ["Charges from +1 to −1 were calculated, in a supercell of 72 atoms whose images lie 12.0 Å apart. There, at one mean-value k-point, away from Γ, VASP relaxed twelve defect structures with PBEsol, and then, with r²SCAN+rVV10, the best at each charge that the defect held. A relaxation stops, often at its first step in the second functional, once it is predicted to gain under 4 meV more in the first or 8 meV in the second, and that gain is counted. One that runs out of steps may have up to 50 meV left. The size correction (after Kumagai and Oba) uses a static permittivity of 10.3 to 12.6 by axis. Of three sites it is on the one that is lowest at a charge of −1, by 0.63 and 0.89 eV in PBEsol. Its other charges were started only there, and on another site its levels may differ. Of the five sites that Se has, only three were calculated.", "The remaining notes are on the crystal's structure and ground state.", "The gap in r²SCAN+rVV10 is typically 20 to 30% too narrow, by our tests."], "caution": "Some of these results are doubtful; see the notes after them.", "structure": {"cell": {"a": 8.367, "b": 12.18, "c": 12.033, "beta": 130.97}, "sites": [["Sr", "4e", 0.0165, 0.1614, 0.4681], ["Sr", "4e", 0.4546, 0.6987, 0.521], ["Si", "4e", 0.161, 0.0507, 0.1583], ["Si", "4e", 0.49, 0.0174, 0.6911], ["Se", "4e", 0.0735, 0.2001, 0.2193], ["Se", "4e", 0.0937, 0.0845, 0.9386], ["Se", "4e", 0.2602, 0.5557, 0.9646], ["Se", "4e", 0.3311, 0.5086, 0.2872], ["Se", "4e", 0.4732, 0.7055, 0.7935]], "relaxed_in": "r²SCAN+rVV10", "starting_structure": "a guess, made by putting other elements into another crystal's structure, and relaxing or resizing it with learned potentials"}, "values": {"host_band_gap_eV": 2.85, "stable_charges": [1, 0, -1], "transition_levels": [{"charges": "+1/0", "above_valence_band_eV": 0.85, "below_conduction_band_eV": 2.0}, {"charges": "0/-1", "above_valence_band_eV": 0.89, "below_conduction_band_eV": 1.96, "kind": "hole localised at the defect"}], "formation_energy_with_fermi_level_at_valence_band_top_eV": {"+1": 0.22, "0": 1.07, "-1": 1.95}, "formation_energy_with_fermi_level_in_mid_gap_eV": 0.53, "growth_for_these_energies": {"favours_the_defect": "most", "chemical_potentials_from_elements_at_0_K_eV": {"P": -0.17, "Se": -0.69}, "in_equilibrium_with": ["solid Sr₂SiSe₄ from our own calculations", "solid SiP from the Materials Project"]}, "unpaired_electrons": {"+1": 0, "0": 1, "-1": 0}, "capture_of_a_carrier": {"charge_before": 0, "captures": "electron", "zero_phonon_line_eV": 1.96, "relaxation_energy_eV": 0.43, "mean_phonon_energy_meV": 32, "huang_rhys_factor": 13.5, "classical_barrier_to_nonradiative_capture_eV": 1.36, "emission_peak_if_radiative_eV": 1.53, "emission_width_at_300_K_eV": 0.37}}, "ground_state": {"method": "r²SCAN+rVV10", "program": "our DFT code", "energy_above_hull_meV_per_atom": 0, "magnetic_order": "none"}, "notes_on_the_results": {"notes": ["Aligned by the mean electrostatic potential, HSE06's valence-band top lies 0.31 eV below r²SCAN+rVV10's, and its conduction-band bottom 0.19 eV above r²SCAN+rVV10's, whose gap is 2.35 eV with the supercell's settings. Unless it is said below, a deep level stays put while those edges move, so its depth changes by that edge's shift.", "At the level (0/−1) the hole is localised on a single P (one with 2 Si and 2 Sr neighbours). Its energy is taken from the orbital that it empties, in the distorted cell with that orbital filled, since r²SCAN would spread it out, and moves with the valence-band top from r²SCAN to HSE06.", "At a charge of −1, it has 2 Si at 2.20 Å, where Se had 2 Si at 2.31 to 2.35 Å. At a charge of +1, it has 2 Si at 2.31 Å and 1 Se at 2.31 Å, where Se had 2 Si at 2.31 to 2.35 Å, and one Se atom has moved 1.5 Å towards the defect's site. At a charge of 0 the defect has the localised hole. 54% of its orbital is on one P, with 8% on one Se nearby. The P's 2 bonds to Si, of 2.20 Å, lengthen by 0.05 Å, and its 2 bonds to Sr, of 3.15 to 3.51 Å, lengthen by between 0.06 and 0.25 Å.", "At a charge of 0 the defect can capture an electron from the conduction-band bottom, which frees 1.96 eV. The atoms then move, by 4.0 amu^½ Å in mass-weighted distance, and give 0.43 eV to phonons, so the emission peaks at 1.53 eV. Of that relaxation, 0.13 eV is the correction for the cell's size, mostly for the ions' polarisation beyond it. The motion and its forces are only those within the cell. By the forces that set off that motion, the phonons' mean energy is 32 meV, and so the Huang–Rhys factor is 14. That makes the band 0.28 eV wide at half its height in the cold, and 0.37 eV at 300 K. The two states' parabolas cross 1.4 eV up, which is the classical barrier to capture without light. Any error in HSE06's gap passes into these energies. Stiff modes rule the phonons' mean energy, so the Huang–Rhys factor is a lower bound. The electron is taken from its band's edge, though by this method it first traps itself in this crystal, by perhaps 0.22 eV, which would lower the zero-phonon line by as much. In our tests in GaN, this method's emission peaks were 0.15 to 0.9 eV too low.", "By this method a hole also traps itself in the perfect crystal, by 0.20 eV, so no more than the rest of its depth binds it to the defect.", "With the Fermi level less than 0.90 eV below the conduction-band bottom its energy is below zero, so it would form until it had pushed the Fermi level back.", "The charge 0 is stable by only 0.02 eV, which is within this method's error, so it may not be stable at all. Only the nearest neighbours are listed, so longer bonds may be left out. HSE06 often makes so wide a gap too narrow, by a few tenths of an eV or, in the widest, by over 2 eV, so levels may lie further from one edge or both than is given, and one just inside the true gap may be missed. The edges' error also passes into the formation energies of charged states, and of those with a shallow or localised carrier."]}, "run_times": {"this_property": ["Our DFT code, r²SCAN single point (36 atoms, 12 k-points): 27 s on 4 vCPUs (AMD EPYC).", "Our DFT code, r²SCAN single point (36 atoms, 54 k-points): 24 s on 16 vCPUs (AMD EPYC).", "Our DFT code, r²SCAN single point with band energies, 4 runs (36 atoms): from 17 s (12 k-points, bands at 15 k-points) to 50 s (12 k-points, bands at 55 k-points) on 16 vCPUs, summing to 2.3 min.", "Our DFT code, HSE06 single point with band energies (36 atoms, 8 k-points, bands at 6 k-points): 12 min on 32 vCPUs (Intel Xeon).", "Our DFT code, r²SCAN DFPT Γ-point phonons, permittivity and Born charges with their ground state (36 atoms, 24 k-points, further k-points of its own for the field's response): 7.5 min on 16 vCPUs (Intel Xeon).", "pydefect, finite-size charge corrections, 29 runs: 2 to 3 s each on 4 vCPUs, summing to 72 s.", "Its runs, timed or not, include those on the perfect crystal, and any on an element, but not those behind its hull of competing phases."]}}